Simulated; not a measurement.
{"formula": "NaBrO3", "space_group": "P2_13", "property": "sound speeds, the Debye temperature, and rough estimates of the thermal conductivity", "method": {"name": "Christoffel's equation for sound, starting from the crystal as relaxed in LAK", "program": "VASP 6.6.1", "run_in": "LAK", "by_quantity": ["Debye temperature, longitudinal speed of sound, transverse speed of sound: LAK, from the elastic constants"], "in_general": "The elastic constants, from strained cells in the ground state's own method, give the speeds and the Debye temperature. Cahill's model gives the conductivity of a glass, and Slack's formula a rough one for the crystal, with no scattering calculated and the anharmonicity guessed from Poisson's ratio. In our test on 51 measured crystals, with r²SCAN's elastic constants, Slack's was typically off by a factor of 2.6, either way. The ground state's own program gives the stresses. Our own scripts fit the elastic constants to them, and apply the published formulas."}, "values": {"longitudinal_sound_speed_of_a_polycrystal_in_km/s": 4.4, "shear_sound_speed_of_a_polycrystal_in_km/s": 2.45, "Debye_mean_of_the_sound_speeds_in_km/s": 2.72, "highest_sound_speed_in_any_direction_in_km/s": 4.6, "lowest_sound_speed_in_any_direction_in_km/s": 2.29, "acoustic_impedance_of_a_polycrystal_in_MRayl": 15.1, "Debye_temperature_from_the_elastic_constants_in_K": 332, "least_lattice_thermal_conductivity_at_300_K_by_Cahill's_model_in_W/(m_K)": 0.8, "lattice_thermal_conductivity_at_300_K_by_Slack's_formula_in_W/(m_K)": 1.4}, "structure": {"cell": {"a": 6.629}, "sites": [["Na", "4a", 0.077, 0.077, 0.077], ["Br", "4a", 0.4042, 0.4042, 0.4042], ["O", "12b", 0.0051, 0.2153, 0.3987]], "relaxed_in": "LAK", "starting_structure": "a measured one from the Crystallography Open Database"}, "notes_on_the_results": {"notes": ["Sound, from the elastic constants by VASP's LAK: in a polycrystal 4.40 km/s lengthwise and 2.45 in shear, from a bulk modulus of 39.2 GPa, a shear modulus of 20.6 GPa and a density of 3.44 g/cm³. Its acoustic impedance is 15.1 MRayl.", "The three waves' speeds in km/s are 4.60, 2.29 and 2.29 along a. Over all directions they range from 2.29 to 4.60.", "Debye temperature: 332 K, from a mean speed of 2.72 km/s, which is over the single crystal's directions and weights the slowest waves most.", "Cahill's model gives 0.80 W/(m K) at 300 K for the conductivity that its lattice would have as a glass, which is roughly the least that it could have.", "Slack's formula gives 1.4 W/(m K) at 300 K, for 20 atoms in the primitive cell and a Grüneisen parameter of 1.63, which is only guessed from Poisson's ratio, 0.28. No scattering of phonons was calculated."]}, "run_times": {"this_calculation": ["The learned potential PET-OMat, finite-difference Hessian to precondition DFT's relaxation, 3 runs (20 atoms): 11 to 14 s each on 4 vCPUs (AMD EPYC), summing to 38 s.", "VASP, LAK relaxation in a fixed cell for the elastic constants, 3 runs (20 atoms, 54 k-points): from 3.2 min (2 steps) to 39 min (12 steps) on 16 vCPUs (AMD EPYC), summing to 62 min.", "Together these used 17 vCPU-hours."]}}